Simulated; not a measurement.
{"formula": "CaB4S7", "space_group": "Pmn2_1", "property": "electric field gradients and quadrupole couplings", "method": {"name": "r²SCAN", "program": "dft", "known_error": "In our tests on 74 crystals, 83 quadrupole couplings of various elements lay typically 10% from the measured ones, and within 25% four times in five, though small ones can be far off."}, "notes": ["The gradients are for atoms at rest. Vzz is the tensor's principal value of largest size. A coupling is the size of eQVzz/h, for the isotope's tabulated quadrupole moment Q (Stone, IAEA, INDC(NDS)-0833, 2021). A site's number counts its element's sites in the structure's order.", "The remaining notes are on the crystal's structure and ground state.", "The gap in r²SCAN is typically 20 to 30% too narrow, by our tests."], "caution": "Some of these results are doubtful; see the notes after them.", "values": {"sites": {"Ca": {"Vzz_1e21_V_per_m2": -0.77, "asymmetry": 0.49, "isotope": "43Ca", "quadrupole_coupling_size_MHz": 0.764, "highest_NQR_line_MHz": 0.16}, "B1": {"Vzz_1e21_V_per_m2": 0.44, "asymmetry": 0.24, "Vzz_axis": "towards a neighbouring S", "isotope": "11B", "quadrupole_coupling_size_MHz": 0.434, "highest_NQR_line_MHz": 0.219}, "B2": {"Vzz_1e21_V_per_m2": -0.66, "asymmetry": 0.97, "isotope": "11B", "quadrupole_coupling_size_MHz": 0.644, "highest_NQR_line_MHz": 0.369}, "S1": {"Vzz_1e21_V_per_m2": -14.8, "asymmetry": 0.87, "isotope": "33S", "quadrupole_coupling_size_MHz": 24.8, "highest_NQR_line_MHz": 13.9}, "S2": {"Vzz_1e21_V_per_m2": 12.3, "asymmetry": 0.98, "isotope": "33S", "quadrupole_coupling_size_MHz": 20.6, "highest_NQR_line_MHz": 11.9}, "S3": {"Vzz_1e21_V_per_m2": 12.6, "asymmetry": 0.99, "isotope": "33S", "quadrupole_coupling_size_MHz": 21.2, "highest_NQR_line_MHz": 12.2}, "S4": {"Vzz_1e21_V_per_m2": -14.5, "asymmetry": 0.09, "isotope": "33S", "quadrupole_coupling_size_MHz": 24.3, "highest_NQR_line_MHz": 12.2}}}, "structure": {"cell": {"a": 13.165, "b": 5.469, "c": 5.27}, "sites": [["Ca", "2a", 0, 0.1569, 0], ["B", "4b", 0.1228, 0.6694, 0.3721], ["B", "4b", 0.2475, 0.1744, 0.389], ["S", "2a", 0, 0.8238, 0.4878], ["S", "4b", 0.1232, 0.3328, 0.4668], ["S", "4b", 0.1255, 0.7124, 1.0106], ["S", "4b", 0.2402, 0.8385, 0.5111]], "relaxed_in": "r²SCAN", "starting_structure": "a calculated one from the Alexandria database"}, "ground_state": {"method": "r²SCAN", "program": "dft", "energy_above_hull_meV_per_atom": 43, "magnetic_order": "none"}, "notes_on_the_results": {"notes": ["By Löwdin's projections, B1's p orbital along the axis of Vzz holds 0.76 electrons, and the two across it 0.80 each on average; B2's p orbital along the axis of Vzz holds 0.82 electrons, and the two across it 0.76 each on average. These counts move charge from anions to cations, so they compare only between sites with like neighbours, and to about 0.03 electron. In our tests an imbalance of under 0.2 electron followed the gradient poorly.", "Where the asymmetry is near 1, Vzz's sign and axis say little."]}, "run_times": {"this_property": ["r²SCAN single point with electric field gradients (24 atoms, 100 k-points): 22 s on 4 vCPUs (AMD EPYC).", "r²SCAN single point (24 atoms, 100 k-points): 41 s on 4 vCPUs (AMD EPYC).", "Together these used 4.2 vCPU-minutes."]}}